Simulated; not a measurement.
{"material": "amorphous As₂₂Sb₂₁Ge₂₀Te₃₇", "family": "selector and phase-change alloys", "design": {"base": "Te", "second": "As", "second_percent": 22, "third": "Ge", "third_percent": 20, "fourth": "Sb", "fourth_percent": 21}, "nominal_atomic_percent": {"As": 22.0, "Ge": 20.0, "Sb": 21.0, "Te": 37.0}, "method": "One cell of this glass, which learned potentials quenched from the melt and DFT then relaxed. One cell's values scatter about the glass's. The melts were cooled under a load, which was chosen to bring six trial glasses near their measured densities. So fast a quench leaves more disorder than a real glass has, and the composition may really crystallise or unmix. VASP then calculated the cells in r²SCAN+rVV10 at one k-point, without spin. A cell counts as relaxed if no force is over 0.15 eV/Å. A learned potential proposes how the ions follow a strain or a field, and directions in which it slides are pinned. That can leave one cell's modulus a fifth too high. The moduli are Voigt's averages, an upper bound. Neighbours are counted within 0.4 Å of the sum of their covalent radii but not across four-membered rings, and their means are over the atoms. The mean bond length averages each kind of bond's median. The formation energy is from the elements' crystals and molecules, whose runs had their own cutoff and k-meshes, with no correction. The electrons' responses are plain r²SCAN's. The spectrum is of independent electrons on a finer mesh, with the empty bands raised by HSE06's shift. Tauc's line is fitted where α is 100,000 to 400,000 per cm. The index is at 1550 nm, from that spectrum alone. The index leaves out the defects' absorption, below the Tauc gap or under 0.25 eV in r²SCAN. A nearly gapless cell's index can be a fifth from the others'.", "check_against_measurements": {"summary": "Against measurements on chalcogenide films and glasses, this method's mean error, and its root-mean-square error in a change, were: density 3% low and 4% (32 cases, and 1 with no value); Young's modulus 14% low and 20% (32 cases); index 7% high and 11% (18 cases); dielectric constant κ 4% high and 24% (8 cases, and 2 with no value); Tauc gap 22% low and 29% (27 cases). Over amorphous materials of all sorts, they were 1% high and 2% for 50 bond lengths, and 1% high and 13% for 53 coordination numbers. Between like materials the Tauc gap did no better than predicting no change. There were too few cases to judge dielectric constant κ. No formation energy or thermal conductivity was compared.", "properties": {"density": {"bar": "met", "least_change_taken_as_resolved": "10%"}, "Young's modulus": {"bar": "missed, with an error in a change of 20%, against a bar of 13% and 44% for predicting no change", "least_change_taken_as_resolved": "22%"}, "refractive index": {"bar": "missed, with an error in a change of 11%, against a bar of 3.5% and 22% for predicting no change", "least_change_taken_as_resolved": "13%"}, "mean bond length": {"bar": "missed, with an error in a change of 2.7% among films, against a bar of 2% and 22% for predicting no change", "least_change_taken_as_resolved": "4%"}, "mean coordination number": {"bar": "missed, with an error in a change of 13% (15% among films), against a bar of 10% and 69% for predicting no change", "least_change_taken_as_resolved": "17%"}}, "failed": {"Tauc gap, between like materials": "an error in a change of 29%, against a bar of 9% and 24% for predicting no change"}}, "doubts": ["Its gap in r²SCAN is under 0.25 eV on the spectrum's finer mesh, and defect levels often inflate such a cell's ε∞, which here is 19.4."], "atoms_in_the_cell": {"As": 23, "Ge": 20, "Sb": 21, "Te": 38}, "density_g_per_cm3": 5.452, "youngs_modulus_gpa": 23.514, "mean_coordination": 2.961, "mean_bond_length_angstrom": 2.696, "formation_energy_ev_per_atom": 0.069, "static_dielectric_constant": 30.164, "refractive_index": 4.663, "tauc_gap_ev": 0.613, "bulk_modulus_gpa": 19.629, "shear_modulus_gpa": 9.041, "electronic_dielectric_constant": 19.365, "hse06_gap_between_levels_at_gamma_ev": 0.527, "failures": [], "structure_from_the_learned_potential": {"cubic_cell_side_angstrom": 14.701, "positions_angstrom": {"As": [[10.975, 14.257, 3.387], [6.465, 0.242, 2.158], [14.425, 3.285, 6.744], [12.468, 11.429, 4.798], [14.27, 1.55, 4.977], [0.225, 14.241, 6.217], [10.744, 9.666, 4.255], [0.796, 7.81, 2.453], [2.859, 2.94, 9.142], [13.754, 11.19, 10.034], [9.146, 5.337, 3.296], [8.032, 4.513, 1.207], [13.457, 10.993, 2.567], [11.261, 9.988, 1.837], [6.916, 3.394, 4.668], [13.909, 14.349, 8.45], [14.254, 7.499, 0.359], [5.698, 10.592, 2.242], [5.346, 11.9, 11.708], [5.417, 8.117, 8.212], [12.598, 6.661, 5.015], [2.403, 0.351, 6.98], [10.338, 8.833, 10.284]], "Ge": [[8.099, 9.391, 11.162], [1.953, 12.706, 12.882], [13.538, 7.384, 8.968], [11.936, 7.646, 1.202], [11.961, 0.798, 5.235], [2.731, 6.674, 1.416], [10.811, 4.231, 14.428], [12.697, 13.242, 1.9], [0.326, 9.64, 11.463], [11.674, 14.289, 7.389], [1.878, 11.383, 5.442], [5.751, 8.263, 1.282], [14.43, 5.053, 0.314], [8.559, 5.343, 10.434], [7.379, 3.269, 11.452], [12.905, 9.699, 8.294], [12.356, 4.57, 6.338], [11.541, 5.865, 2.9], [5.215, 5.682, 8.102], [1.83, 6.191, 10.597]], "Sb": [[3.662, 12.655, 7.029], [5.694, 3.869, 2.341], [8.076, 1.02, 4.116], [9.676, 12.565, 8.066], [6.06, 10.413, 4.913], [1.173, 0.563, 12.759], [11.624, 10.742, 11.664], [4.74, 13.378, 4.421], [2.862, 8.967, 7.772], [7.979, 1.742, 0.275], [10.342, 2.865, 5.733], [0.284, 5.791, 4.151], [10.286, 9.743, 7.78], [5.238, 2.315, 6.404], [7.876, 7.306, 14.526], [13.32, 2.238, 8.982], [5.466, 14.592, 12.144], [12.166, 0.834, 14.085], [7.773, 12.732, 1.412], [3.024, 10.672, 1.589], [3.004, 12.015, 10.463]], "Te": [[8.58, 7.845, 2.715], [4.734, 6.543, 3.173], [2.752, 0.463, 10.307], [7.677, 4.876, 7.894], [10.734, 6.893, 13.664], [1.175, 6.544, 7.9], [3.31, 1.242, 4.583], [2.864, 9.1, 10.895], [6.754, 7.131, 11.477], [14.266, 9.881, 6.017], [9.836, 2.624, 12.485], [6.856, 7.891, 5.981], [10.606, 1.83, 2.089], [7.905, 13.836, 13.437], [8.273, 10.106, 13.678], [0.245, 10.899, 13.769], [6.919, 1.069, 10.028], [13.418, 3.977, 2.522], [11.059, 12.915, 14.632], [6.784, 14.228, 6.25], [6.779, 11.113, 9.647], [4.374, 4.71, 10.42], [3.851, 12.869, 14.675], [14.467, 0.257, 1.067], [3.123, 9.128, 4.8], [2.206, 4.339, 0.363], [3.645, 8.239, 14.26], [10.295, 1.713, 8.346], [8.824, 11.519, 4.607], [10.307, 13.05, 10.75], [5.785, 3.066, 13.535], [3.628, 4.76, 6.269], [13.863, 7.299, 11.581], [13.405, 14.571, 11.677], [0.837, 3.629, 10.659], [11.718, 5.544, 8.696], [13.213, 3.797, 13.15], [1.733, 12.775, 3.232]]}}, "structure_relaxed_by_dft": {"cubic_cell_side_angstrom": 14.771, "positions_angstrom": {"As": [[10.83, 14.37, 3.192], [6.323, 0.661, 2.094], [14.498, 3.022, 6.623], [12.584, 11.377, 5.027], [14.154, 1.43, 4.788], [0.212, 14.099, 5.786], [10.778, 9.694, 4.461], [0.783, 7.765, 2.6], [2.624, 3.05, 9.146], [13.715, 11.098, 10.105], [9.11, 5.522, 3.451], [8.04, 4.654, 1.385], [13.543, 11.07, 2.752], [11.358, 10.033, 2.032], [6.954, 3.511, 4.765], [14.066, 13.822, 8.039], [14.323, 7.446, 0.52], [5.836, 10.479, 2.258], [5.417, 12.191, 11.631], [5.347, 8.215, 8.282], [12.538, 6.579, 5.233], [2.245, 0.315, 6.804], [10.265, 8.757, 10.518]], "Ge": [[8.026, 9.486, 11.247], [2.131, 12.873, 13.022], [13.635, 7.295, 9.156], [12.033, 7.693, 1.37], [11.849, 0.66, 5.165], [2.7, 6.565, 1.6], [10.875, 4.443, 14.562], [12.733, 13.272, 1.955], [0.396, 9.7, 11.571], [11.748, 13.88, 7.145], [1.775, 11.703, 5.404], [5.668, 8.172, 1.229], [14.481, 4.966, 0.481], [8.476, 5.614, 10.425], [7.428, 3.537, 11.51], [12.868, 9.543, 8.411], [12.429, 4.4, 6.512], [11.538, 5.889, 3.042], [5.169, 5.76, 8.066], [1.884, 6.273, 10.833]], "Sb": [[3.796, 12.843, 6.985], [5.735, 3.92, 2.417], [8.133, 1.212, 3.941], [9.624, 12.281, 7.96], [5.772, 10.45, 4.942], [1.218, 0.682, 12.735], [11.667, 10.7, 11.797], [4.906, 13.605, 4.374], [2.805, 9.149, 7.801], [8.04, 2.001, 0.205], [10.37, 2.674, 6.154], [0.186, 5.787, 4.339], [10.236, 9.437, 7.956], [5.257, 2.332, 6.483], [7.876, 7.346, 14.58], [13.785, 1.607, 8.871], [5.564, 0.127, 12.054], [12.172, 0.606, 13.994], [7.266, 13.133, 1.058], [3.283, 10.846, 1.454], [3.0, 12.18, 10.496]], "Te": [[8.661, 8.009, 2.648], [4.757, 6.591, 3.261], [2.833, 0.671, 10.336], [7.686, 5.089, 7.883], [10.885, 7.096, 13.831], [1.272, 6.635, 8.086], [3.391, 1.293, 4.568], [2.987, 9.339, 11.009], [6.602, 7.267, 11.487], [14.292, 9.753, 6.234], [9.846, 2.906, 12.551], [6.812, 8.09, 6.086], [10.816, 1.868, 1.823], [8.084, 14.217, 13.318], [8.137, 10.159, 13.777], [0.355, 11.012, 13.826], [7.019, 1.416, 9.945], [13.385, 3.975, 2.695], [11.152, 12.767, 14.726], [7.033, 14.519, 6.164], [6.882, 11.197, 9.558], [4.325, 4.693, 10.335], [4.379, 13.004, 14.607], [14.481, 0.192, 0.876], [3.07, 9.297, 4.827], [2.136, 4.126, 0.837], [3.511, 7.937, 14.328], [10.856, 1.366, 8.659], [8.948, 11.547, 4.744], [10.513, 12.989, 10.641], [5.815, 3.343, 13.598], [3.649, 4.774, 6.211], [14.042, 7.318, 11.764], [13.638, 14.433, 11.569], [0.673, 3.879, 10.737], [11.9, 5.342, 8.92], [13.223, 3.764, 13.357], [2.13, 12.946, 3.007]]}}, "run_times": ["melt and quench on a learned NEP in LAMMPS, and an anneal on PET-MAD-S 1.6, 6 runs (98 to 102 atoms): 815 to 1,199 s each on 4 vCPUs (AMD EPYC).", "r²SCAN+rVV10 relaxation in VASP, 6 runs (98 to 102 atoms): 616 to 2,120 s each on 16 vCPUs (AMD EPYC, Intel Xeon).", "r²SCAN response to a field in VASP, 3 runs (98 to 102 atoms): 2,691 to 4,891 s each on 16 vCPUs (AMD EPYC, Intel Xeon).", "r²SCAN+rVV10 force constants in VASP, 3 runs (98 to 102 atoms): 586 to 947 s each on 16 vCPUs (AMD EPYC).", "r²SCAN+rVV10 elastic constants in VASP, 6 runs (98 to 102 atoms): 752 to 1,114 s each on 16 vCPUs (AMD EPYC, Intel Xeon).", "HSE06 levels in VASP, 4 runs (98 to 102 atoms): 196 to 334 s each on 16 vCPUs (AMD EPYC, Intel Xeon).", "r²SCAN optical spectrum in VASP, 4 runs (98 to 102 atoms): 450 to 781 s each on 16 vCPUs (AMD EPYC).", "r²SCAN response to a field in VASP, with no result: 105 s on 16 vCPUs (AMD EPYC)."]}